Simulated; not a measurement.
{"formula": "Ge2WF8", "space_group": "P-1", "property": "magnetic ordering temperature, exchange couplings and magnons", "method": {"name": "r²SCAN+U+rVV10 (U = 3 eV on W) fit to collinear orders' energies, with a classical Monte Carlo", "program": "The DFT code and UppASD 6.0.2", "known_error": "On oxides and fluorides with a U it was mostly too low, and came within a quarter of the measured ordering temperature for 7 of 9 in our first test but only 1 of 11 in a second, where it gave 0.1 to 2 times the measured one, and it was far too high for a ferromagnetic iodide."}, "notes": ["These values belong to the calculated collinear order, which may well not be the real one, and another order would have others.", "The couplings are from the energies of collinear orders, with the relaxed crystal held. 17 runs were made, in cells of up to 44 atoms. The k-meshes have 18 to 36 points.", "The model leaves out anisotropy, which can hold a collinear order against a small gain.", "The Curie–Weiss temperature is much rougher than an ordering temperature, and can have the wrong sign where couplings compete.", "A coupling's neighbours are the number of such pairs that an atom of its first site has, on average.", "With the same couplings, quantum spins S would have mean-field and Curie–Weiss temperatures (S + 1)/S times as large as these classical ones.", "With a U the couplings and magnons may still be too strong. Classical spins order too low, which can hide that in the temperature.", "The values leave out spin–orbit coupling.", "The remaining notes are on the crystal's structure and ground state.", "The magnetic orders were compared without spin–orbit coupling, which is strong on W, and can change which is lowest.", "r²SCAN+U+rVV10 can choose the wrong magnetic order, or give one to a crystal that really has none.", "With a U, an order of the d orbitals can distort a crystal far more than it really does."], "caution": "Some of these results are doubtful; see the notes after them.", "values": {"neel_temperature_K": null, "mean_field_temperature_K": null, "curie_weiss_temperature_K": -1.6, "model_keeps_the_order": false, "magnon_bandwidth_meV": null, "mean_spins_with_what_they_induce_μB": {"W": 2.0}, "chief_couplings": [{"pair": "W–W", "distance_Å": 4.69, "neighbours": 2, "spins": "opposed", "J_meV": -0.45}, {"pair": "W–W", "distance_Å": 5.59, "neighbours": 2, "spins": "opposed", "J_meV": 0.22}, {"pair": "W–W", "distance_Å": 7.01, "neighbours": 2, "spins": "opposed", "J_meV": 0.0}, {"pair": "W–W", "distance_Å": 7.28, "neighbours": 2, "spins": "opposed", "J_meV": 0.03}, {"pair": "W–W", "distance_Å": 7.45, "neighbours": 2, "spins": "parallel", "J_meV": 0.01}, {"pair": "W–W", "distance_Å": 7.52, "neighbours": 2, "spins": "parallel", "J_meV": -0.01}]}, "structure": {"cell": {"a": 4.687, "b": 5.586, "c": 7.011, "alpha": 107.67, "beta": 103.78, "gamma": 100.91}, "sites": [["Ge", "2i", 0.1662, 0.6741, 0.3876], ["W", "1a", 0, 0, 0], ["F", "2i", 0.0533, 0.634, 0.8652], ["F", "2i", 0.1185, 0.1458, 0.7975], ["F", "2i", 0.1784, 0.3698, 0.522], ["F", "2i", 0.413, 0.1309, 0.1877]], "relaxed_in": "r²SCAN+U+rVV10 (U = 3 eV on W)", "starting_structure": "a calculated one from the Alexandria database"}, "ground_state": {"method": "r²SCAN+U+rVV10", "program": "dft", "energy_above_hull_meV_per_atom": 37, "magnetic_order": "antiferromagnetic", "kind_of_order_is_decided_in_this_method": false}, "notes_on_the_results": {"notes": ["They are fitted to E = −Σ J e·e over pairs of unit vectors, so a positive J favours parallel spins. There are 7 couplings, out to 7.5 Å, which take in those of longer bonds. Of the couplings, 1 is too small to tell from none, and taken as none. The fit misses the energies by 0.00 meV per spin, where those energies span 1.4 meV per spin. One of the orders lies 0.52 meV per spin below the calculated order.", "All of one atom's couplings add up to: W +0.41 meV. In such a sum each counts as positive where it favours this order. In the model, parallel spins lie 0.41 meV per spin above this order, with the structure held.", "Cooled in UppASD, the model ends in another collinear order, 0.52 meV per spin below this order. That gain is 71.3% of the cooled state's energy. In that state the W–W pairs at 5.59 Å that are opposed in this order have a mean cosine of +1.00, and the W–W pairs at 7.28 Å that are opposed in this order have a mean cosine of +1.00.", "In a classical Monte Carlo (UppASD) the cooled state orders at 3.5 K, against 5.6 K in mean field. Since that state isn't the collinear order that was calculated, neither of its temperatures is given as a value.", "The remaining notes are on the crystal's structure and ground state.", "The crystal's relaxation began in space group C2/m with 11 atoms in the primitive cell, and didn't keep that symmetry.", "The magnetic order is undecided, since the lowest states are too close to rank with confidence.", "The gap depends on the order: in r²SCAN+U+rVV10 and on the same k-points, another state, with a net moment of 2.0 μB per formula unit, has a gap that is 0.14 eV narrower.", "The gap in r²SCAN+U+rVV10 may be too narrow, but a U on Mo or W can also open a gap in a crystal that is really a metal."]}, "run_times": {"this_property": ["r²SCAN+U+rVV10 single point, 17 runs (spin-polarised): from 13 s to 30 s (both of those: 44 atoms, 18 k-points) on 16 vCPUs (AMD EPYC), summing to 5.8 min.", "UppASD, classical Heisenberg Monte Carlo temperature scan with the model's ground state (2 spins and 12 couplings per cell, supercells of some thousands of spins): 24 s on 16 vCPUs (AMD EPYC).", "Together these used 99 vCPU-minutes."]}}